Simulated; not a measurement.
{"formula": "Sr3MgSi2O8", "space_group": "P-3m1", "property": "relaxed structure and formation energy", "method": {"name": "r²SCAN", "program": "dft", "known_error": "On oxides and halides in our tests, it missed measured formation enthalpies by 0.07 eV per atom and volumes by 1% on average. Its competing phases and elements may have used one too. Put on one zero, their energies agreed within 0.13 meV per atom in nine of ten, but about one magnetic run in fifty ended in another state."}, "notes": ["A learned potential took the relaxation's first steps, and DFT finished it. No distortion of lower symmetry was looked for, except any that an order of spins or orbitals brings, so the crystal may be unstable against one.", "The hull is built from a list of measured and predicted phases of these elements, in the same method. Most of those were relaxed by a learned potential and then loosely by DFT, which in a few left the potential's cell as it was.", "A label such as Sr1 counts that element's sites, in the structure's order.", "The formation energy is relative to fcc Sr (ferromagnetic in r²SCAN, unlike the real metal; the moments lower that metal by about 8 meV per Sr atom), hcp Mg, diamond Si and O₂ molecules.", "The gap in r²SCAN is typically 20 to 30% too narrow, by our tests."], "structure": {"cell": {"a": 5.449, "c": 6.925}, "sites": [["Sr", "1a", 0, 0, 0], ["Sr", "2d", "1/3", "2/3", 0.3419], ["Mg", "1b", 0, 0, 0.5], ["Si", "2d", "1/3", "2/3", 0.7775], ["O", "2d", "1/3", "2/3", 0.0075], ["O", "6i", 0.1733, 0.8267, 0.6841]], "relaxed_in": "r²SCAN", "before_relaxation": {"source": "a calculated one from the Alexandria database", "space_group": "P-3m1", "cell": {"a": 5.514, "c": 6.994}, "sites": [["Sr", "1a", 0, 0, 0], ["Sr", "2d", "1/3", "2/3", 0.3397], ["Mg", "1b", 0, 0, 0.5], ["Si", "2d", "1/3", "2/3", 0.7768], ["O", "2d", "1/3", "2/3", 0.0068], ["O", "6i", 0.1733, 0.8267, 0.6843]]}}, "values": {"formation_energy_eV_per_atom": -3.252, "energy_above_hull_meV_per_atom": 6, "cohesive_energy_eV_per_atom": 6.05, "band_gap_eV": 5.66, "gap_is_direct": false, "least_direct_gap_eV": 5.77, "density_g_per_cm3": 4.4, "volume_Å3_per_atom": 12.72, "magnetic_order": "none", "dimensions_of_bonding": 3, "is_polar": false, "nearest_neighbours_Å": {"Si–O": 1.59, "Mg–O": 2.07, "Sr–O": 2.32}, "neighbours": {"Sr1": "12 O (6 at 2.73 and 6 at 3.15 Å)", "Sr2": "10 O (1 at 2.32, 6 at 2.73 and 3 at 2.81 Å)", "Mg": "6 O at 2.07 Å [MgO₆ octahedron, angles 86 to 94°]", "Si": "4 O (1 at 1.59 and 3 at 1.64 Å) [SiO₄ tetrahedron, angles 106 to 113°]", "O1": "1 Si at 1.59 Å and 4 Sr (1 at 2.32 and 3 at 3.15 Å)", "O2": "1 Si at 1.64 Å, 1 Mg at 2.07 Å and 4 Sr (3 at 2.73 and 1 at 2.81 Å)"}, "shortest_distances_of_other_pairs_Å": {"Sr–Si": 3.02, "Sr–Mg": 3.33, "Mg–Si": 3.69, "Sr–Sr": 3.83}, "lowest_mixture_of_other_formulas": [{"formula": "Sr2SiO4", "space_group": "P2_1/c", "share_of_atoms": 0.5, "formation_energy_eV_per_atom": -3.296, "structure_is_from": "the Materials Project"}, {"formula": "Sr2MgSi2O7", "space_group": "P-42_1m", "share_of_atoms": 0.429, "formation_energy_eV_per_atom": -3.246, "structure_is_from": "the Materials Project"}, {"formula": "MgO", "space_group": "Fm-3m", "share_of_atoms": 0.071, "formation_energy_eV_per_atom": -2.973, "structure_is_from": "the Materials Project"}], "energy_above_that_mixture_meV_per_atom": -1}, "measured": ["Measured on Sr3MgSi2O8 (monoclinic P21/a, P21/c): band gap 5.96 eV (powder, diffuse reflectance spectroscopy).", "Measured on Sr3MgSi2O8 (P21/c): formation enthalpy -1058.9 kcal/mol (298 K).", "Measured on Sr3MgSi2O8 (P21/c): formation enthalpy -1058.9 kcal/mol, or -3.28 eV/atom (298 K).", "Measured on Sr3MgSi2O8 (P21/c): volume 12.78 Å³/atom (diffraction)."], "notes_on_the_results": {"notes": ["Through its 12 O, Sr1 shares faces with 6 Sr and 2 Mg, edges with 6 Sr and 6 Si, and corners with 6 Sr. Through its 10 O, Sr2 shares faces with 6 Sr, 3 Mg and 1 Si, edges with 3 Si, and corners with 9 Sr and 1 Si. Through its 6 O, Mg shares faces with 8 Sr, and corners with 6 Si. Through its 4 O, Si shares a face with 1 Sr, edges with 6 Sr, and corners with 1 Sr and 3 Mg.", "The crystal lies 6 meV per atom above another structure of this formula, one from the Materials Project in space group C2/c. That structure has a formation energy of −3.258 eV per atom and 12.8 Å³ per atom, and is listed with 56 atoms in its primitive cell. On its own mesh of k-points, that structure's gap is 5.6 eV in r²SCAN.", "No moments survive from a start with parallel spins.", "The band gap is indirect, from a point near k = (0.31, 0, 0.11) to Γ. The least direct gap lies at Γ. Here k is in the reciprocal axes of the conventional cell."]}, "run_times": {"relaxation_and_ground_state": ["The learned potential PET-MAD, first guess at the structure, which DFT may not use (14 atoms): 13 s on 4 vCPUs (AMD EPYC).", "r²SCAN single point, 2 runs (14 atoms): 9 s (72 k-points, spin-polarised) and 11 s (288 k-points) on 4 vCPUs (AMD EPYC).", "r²SCAN relaxation (14 atoms, 72 k-points, 4 steps): 12 s on 4 vCPUs (AMD EPYC).", "r²SCAN single point with band energies, 2 runs (14 atoms, 72 k-points): 7 s (bands at 15 k-points) and 13 s (bands at 39 k-points) on 4 vCPUs (AMD EPYC).", "Together these used 4.3 vCPU-minutes."]}}